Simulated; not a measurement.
{"property": "the formation energy and dipole of a step, from a vicinal face", "crystal": "fcc Co", "terrace": "(111)", "step": "the A step (close-packed, with a square microfacet)", "vicinal_face": "(335)", "PBEsol_sizes_ang": {"terraces' width": 7.77, "step's period": 2.45, "step's height": 2.0}, "series": ["The A step (close-packed, with a square microfacet) on fcc Co(111), by the terraces' width", "The A step (close-packed, with a square microfacet) between (111) terraces, on the (335) faces of fcc crystals, by the crystal"], "method": "Plane-wave PAW DFT in VASP 6.6.1, in r²SCAN+rVV10, PBEsol, RPBE and LDA, with the dataset Co (made for PBE), a cutoff of 400 eV and 0.3 eV of first-order Methfessel–Paxton smearing, from which the energies are extrapolated to none. In rVV10, b is 11.95. PBEsol relaxed the atoms, keeping their symmetry, until no force passed 0.008 eV/Å, with rough real-space projectors and 39 k-points in the whole zone. Each method's energy is a single point on that structure, stretched to the method's own bulk lattice, on 189 k-points in PBEsol and as dense a mesh in the others. Each slab's energy includes a small correction for the truncation of its Ewald sum. The runs began ferromagnetic, with collinear spins. There is no spin–orbit, zero-point or thermal term. No reconstruction was tried, though some real faces and edges have one.", "definitions": "A vicinal face is a regular staircase of terraces and steps, each one layer high. The step's energy is the face's energy less that of its terraces, for each period or length of step, so it includes the steps' interaction at this spacing. The terraces' part is read from a straight line through the energies of relaxed flat slabs of 4 to 13 layers, whose single points have 2025 k-points, at as many Co atoms for the area projected on the terrace. That fit, and the mean that gives the terrace's work function, weight the thicker slabs more. The dipole is the fall in the work function from the flat terrace's, times the face's area for each period of step and the vacuum's permittivity, and is positive with its positive end outward. Each slab was cut from the bulk crystal with a centre of inversion, so that its two faces are alike, and no atom is held. Lengths are in Å, and atoms are listed from the outermost in. Neighbours are those within 2.94 Å as cut. An atom's move and the mean change in its distances to them are from the slab as cut. Its d centre is the mean energy of its filled d states, relative to the Fermi level. Its moment is that within its PAW sphere.", "known_errors": "This method missed our check against 13 measured step energies, some of which are free energies at high temperature. r²SCAN+rVV10's median error was 17% (PBEsol 11%, LDA 14%, RPBE 41%), within our mark of 20%, but only 61% of clearly different pairs came in the right order, where we asked for 80%. Its eight values on Cu, Ag, Pt and Pb were all within 20%, and two on TiN(100) within 31%. On Nb(110) it was five times the measured value, whose surface probably held oxygen. Its dipoles were 28% under the measured one on Cu(111), and 76% under on Pt(111). In PBEsol tests, steps' energies on Cu(111), Cu(100), Ru(0001), Mo(110) and Ir(111) stayed within ±1.5% in slabs 16 to 24 Å thick. Al's were up to 17% higher at 18 Å than at 24 Å with a denser k-mesh and wider smearing, and their dipoles were up to 3.5 times as large, or of the other sign. From 24 to 36 Å, four of Al's then stayed within ±3%, though their dipoles still moved by 10 to 28%. One on Ir(110) varied by ±9% from 18 to 30 Å, one on Pb(100) by ±10% from 18 to 24 Å, and one on Pb(111) by ±13% from 18 to 36 Å. On wide terraces of Cu and Ag, a k-mesh 1.7 times as dense each way moved them by 1 to 3%. Relaxing in each method moved those on Cu, Ru, Mo and TiN(100) by at most 0.5%. None of 13 steps found a lower structure when shaken in a cell twice as long. For cobalt, r²SCAN+rVV10 may be unreliable. Unlike PBEsol, RPBE and the LDA, it puts the fcc crystal below the hcp one in our runs, and its energies of steps on fcc Co(100) are 53 to 71% above PBEsol's.", "step_energy_meV_per_period": {"r²SCAN+rVV10": 423, "PBEsol": 528, "RPBE": 422, "LDA": 565}, "step_energy_meV_per_ang": {"r²SCAN+rVV10": 170.8, "PBEsol": 215.9, "RPBE": 168.0, "LDA": 233.3}, "agreement": "The methods agree on its sign, and their range is 30% of their mean.", "changes_in_PBEsol's_energy_per_period_in_numerical_checks": {"a slab about 13 Å thick in place of 18": "-2 meV (0%)", "a k-mesh about 1.25 times as coarse each way": "+0 meV (0%)", "the two flat slabs of the nearest thicknesses in place of the line through all": "-4 meV (1%)"}, "vicinal_face's_surface_energy_J_per_m2": {"r²SCAN+rVV10": 2.95, "PBEsol": 2.809, "RPBE": 2.105, "LDA": 3.068}, "vicinal_face's_work_function_eV": {"r²SCAN+rVV10": 4.79, "RPBE": 4.46, "LDA": 5.07}, "step_dipole_debye_per_period": {"r²SCAN+rVV10": 0.209, "RPBE": 0.196, "LDA": 0.19}, "left_out": "That work function and the dipole aren't given in PBEsol, where the runs met their tolerance on the energy before the densities had settled enough for those.", "in_PBEsol": {"missing_neighbours_per_period_beyond_the_terraces'": 2.0, "estimate_from_the_terrace's_energy_and_square_roots_of_neighbour_counts_meV_per_period": 594, "fall_in_the_step's_energy_by_relaxation_meV_per_period": 29, "slab": {"face": "(335)", "atoms": {"Co": 33}, "thickness_in_the_terrace's_layers": 9.0, "cell_ang": [[2.448, 0.0, 0.0], [1.224, 8.027, 0.0], [0.0, 0.0, 28.9]], "upper_face's_atoms_that_lack_neighbours": ["Co at 2.45 0.72 22.79; 7 neighbours; moved by +0.00 -0.03 -0.11; bonds -1.9%; d centre -2.02 eV; 1.82 μB", "Co at 2.45 6.73 22.30; 9 neighbours; moved by +0.00 +0.01 -0.07; bonds -1.2%; d centre -2.08 eV; 1.69 μB", "Co at 1.22 4.68 21.80; 9 neighbours; moved by +0.00 +0.01 -0.04; bonds -0.9%; d centre -2.09 eV; 1.71 μB", "Co at 2.45 2.62 21.36; 10 neighbours; moved by +0.00 +0.01 +0.05; bonds +0.0%; d centre -2.15 eV; 1.70 μB"]}}, "terrace's_surface_energy_J_per_m2": {"r²SCAN+rVV10": 2.698, "PBEsol": 2.455, "RPBE": 1.836, "LDA": 2.682}, "terrace's_work_function_eV": {"r²SCAN+rVV10": 5.19, "PBEsol": 5.17, "RPBE": 4.81, "LDA": 5.44}, "bulk_lattices_ang": {"r²SCAN+rVV10": {"a": 3.503}, "PBEsol": {"a": 3.462}, "RPBE": {"a": 3.552}, "LDA": {"a": 3.426}}, "bulk_moments_muB": {"r²SCAN+rVV10": 1.88, "PBEsol": 1.62, "RPBE": 1.7, "LDA": 1.53}, "run_times": ["r²SCAN+rVV10 fit of a bulk lattice, in VASP (1 atoms): 258 s on 16 vCPUs (AMD EPYC).", "PBEsol fit of a bulk lattice, in VASP (1 atoms): 46 s on 16 vCPUs (Intel Xeon).", "RPBE fit of a bulk lattice, in VASP (1 atoms): 104 s on 16 vCPUs (AMD EPYC).", "LDA fit of a bulk lattice, in VASP (1 atoms): 99 s on 16 vCPUs (AMD EPYC).", "PBEsol relaxation of a slab, in VASP (33 atoms): 760 s on 32 vCPUs (Intel Xeon).", "r²SCAN+rVV10 single point of a slab, in VASP (33 atoms): 6,870 s on 32 vCPUs (Intel Xeon).", "PBEsol relaxation of a slab, in VASP, 11 runs (4 to 24 atoms): 166 to 1,225 s each on 16 vCPUs (AMD EPYC, Intel Xeon).", "r²SCAN+rVV10 single point of a slab, in VASP, 12 runs (4 to 13 atoms): 410 to 7,332 s each on 16 vCPUs (AMD EPYC, Intel Xeon).", "PBEsol single point of a slab, in VASP, 2 runs (33 atoms): 1,784 to 1,856 s each on 32 vCPUs (AMD EPYC, Intel Xeon).", "PBEsol single point of a slab, in VASP, 13 runs (4 to 24 atoms): 155 to 2,574 s each on 16 vCPUs (AMD EPYC, Intel Xeon).", "RPBE single point of a slab, in VASP (33 atoms): 2,309 s on 32 vCPUs (AMD EPYC).", "RPBE single point of a slab, in VASP, 11 runs (4 to 13 atoms): 95 to 1,761 s each on 16 vCPUs (AMD EPYC, Intel Xeon).", "LDA single point of a slab, in VASP (33 atoms): 2,461 s on 32 vCPUs (AMD EPYC).", "LDA single point of a slab, in VASP, 13 runs (4 to 13 atoms): 125 to 2,178 s each on 16 vCPUs (AMD EPYC, Intel Xeon)."]}